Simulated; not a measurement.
{"formula": "Ba2BiCoO6", "space_group": "I4/mmm", "property": "surface energy and work function", "of": {"face": "(0 0 1)", "terminations": ["O, with 2 Ba at 0.17 Å beneath it as cut", "BiCoO4, with O at 1.84 Å beneath it as cut"]}, "method": {"name": "r²SCAN on a slab", "program": "dft", "known_error": "In our r²SCAN tests on four faces of Fe and Ni, work functions were 0.25 to 1.0 eV too low, and Fe's mean surface energy matched measurement; other magnets' are untested."}, "notes": ["The slab was started in the crystal's magnetic order, and no other was tried at the face.", "The surface stress is rough: in our test on one face of a metal, it went from 0.8 to 1.9 N/m with the mesh and the thickness.", "The moments are sizes, for each element's outermost atoms, however deep those lie. Each is within a sphere whose radius is about 0.4 of its atom's shortest bond, so a change in that bond at the face changes the value by that alone.", "The cut breaks 22.8 Ba–O (2.90 to 2.91 Å), 2.8 Bi–O (2.18 Å) and 2.8 Co–O (1.84 Å) bonds per nm², for the two new faces together.", "The slab's two sides differ, so its energy and stress are their means, and any pair of numbers is in the order of the terminations.", "The slab's atoms weren't shaken in DFT, so any distortion that orders the orbitals at the face may have been missed. In our tests with a U on six faces whose ions have a choice of orbitals, shaking lowered two surface energies, by 12 and 23%.", "The slab is bare and stoichiometric. A learned potential (PET-OMat) chose its cut and starting positions, from which r²SCAN relaxed it, with its middle held. A reconstruction may have been missed, and no other thickness was tried.", "The values leave out spin–orbit coupling.", "The remaining notes are on the crystal's structure and ground state.", "The ground state's two gaps alone don't show whether spin–orbit coupling has inverted the bands.", "Without a U, r²SCAN can turn an insulating oxide or halide with moments into a metal.", "r²SCAN can give a metal moments that are too large, or that the real one lacks, and can choose the wrong order."], "caution": "Some of these results are doubtful; see the notes after them.", "structure": {"cell": {"a": 5.927, "c": 8.054}, "sites": [["Ba", "4d", 0, 0.5, 0.25], ["Bi", "2a", 0, 0, 0], ["Co", "2b", 0, 0, 0.5], ["O", "4e", 0, 0, 0.2712], ["O", "8h", 0.2495, 0.2495, 0]], "relaxed_in": "r²SCAN", "starting_structure": "a calculated one from the Alexandria database", "slab": {"atoms": 60, "thickness_A": 12.1, "surface_cell": {"a": 8.36, "b": 8.41, "gamma": 90.0}}}, "values": {"mean_surface_energy_J_per_m2": 0.85, "work_function_eV": null, "mean_tensile_surface_stress_averaged_over_directions_N_per_m": 2.5, "outer_atoms_move_out_from_slab_middle_A": [{"O": -0.03}, {"Bi": 0.2, "Co": -0.1, "O": -0.01}], "moment_within_spheres_of_topmost_atoms_μB": [{"Co": 2.64}, {"Co": 2.38}], "their_moment_within_spheres_in_the_crystal_μB": [{"Co": 2.7}, {"Co": 2.7}]}, "ground_state": {"method": "r²SCAN", "program": "dft", "energy_above_hull_meV_per_atom": 70, "magnetic_order": "antiferromagnetic"}, "notes_on_the_results": {"notes": ["The crystal has next to no gap, but the slab has one of 0.49 eV, and its Fermi level is taken at the middle of that. So its levels are unreliable, and aren't given as values.", "In r²SCAN+U (U = 2.3 eV on Co) the crystal has a gap of 0.49 eV. Here it's relaxed and cut without the U, which our slabs keep only for closed shells, or for magnets with a clear gap. The slab's d or f electrons may still have settled in other orbitals than the crystal's, which isn't checked directly.", "The remaining notes are on the crystal's structure and ground state.", "The crystal's relaxation began in space group I4/m with 10 atoms in the primitive cell, and ended within 0.03 Å of the higher symmetry of space group I4/mmm.", "In its magnetic order, a distortion strains the crystal by up to 0.3%, which is averaged out in the structure that is given."]}, "run_times": {"this_property": ["The learned potential PET-OMat, first guess at the structure, which DFT may not use (20 atoms): 10 s on 4 vCPUs (Intel Xeon).", "The learned potential PET-OMat, screening and relaxations of candidate slabs, 5 runs: from 42 s (at most 96 atoms, 1 face) to 5.0 min (at most 200 atoms, 5 faces) on 16 vCPUs, summing to 11 min.", "r²SCAN relaxation in a fixed cell, 4 runs (spin-polarised, cell with vacuum): from 2.0 min (40 atoms, 49 k-points, 8 steps) to 7.6 min (60 atoms, 28 k-points, 9 steps) on 16 vCPUs (AMD EPYC), summing to 19 min.", "r²SCAN single point, 7 runs (spin-polarised): from 94 s (20 atoms, 833 k-points) to 6.1 min (60 atoms, 60 k-points, cell with vacuum) on 16 vCPUs, summing to 24 min.", "r²SCAN single point with band energies, 4 runs (spin-polarised, cell with vacuum): from 2.5 min (40 atoms, 100 k-points, bands at 24 k-points) to 5.8 min (60 atoms, 60 k-points, bands at 22 k-points) on 16 vCPUs (AMD EPYC), summing to 18 min.", "Together these used 19 vCPU-hours.", "These runs were for 4 cuts of its faces together."]}}